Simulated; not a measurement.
{"property": "XPS core-level shifts at a defect", "host": "zinc-blende GaAs", "formula": "GaAs", "space_group": "F-43m", "defect": "F on a site of As", "symbol": "F_As(+2)", "charge": 2, "series": ["Core-level shifts of F in zinc-blende GaAs", "Core-level shifts of the host's atoms around a guest on a site of As in zinc-blende GaAs"], "method": "Every value is calculated by DFT, and not measured, in the plane-wave PAW program VASP 6.6.1. The cell has 216 sites, on a lattice from r²SCAN in our DFT code, with one mean-value k-point, a cutoff of 410 eV, a finer grid for the density than usual and the PAW files As_GW, F and Ga_GW. The Ga that gets a hole has Ga_d_GW instead, whose d shell is in the valence, both with the hole and without, but not in the relaxation or the table of atoms. The start is the lowest state of this charge in an earlier search of many sites, shapes and spins, in r²SCAN and HSE06. Its relaxation is in the meta-GGA r²SCAN, as a closed shell. That state's bonds, charges and core levels are used to choose at most three atoms, within 5.5 Å of the defect. On that structure, r²SCAN, the screened hybrid HSE06 and the GGA PBEsol give each one's binding energy as the difference of two total energies (ΔSCF), without and with a whole core hole. Its electron leaves the cell, the valence electrons relax, and the atoms and the other core electrons are held. The hole has no spin, and there is no spin–orbit coupling. Such an energy holds a constant of the PAW file, so only its shift is given, from a reference in the same supercell. Our own code aligns each cell with the perfect one by its far atoms' core levels, and takes out the potential of a charged defect's images, as Kumagai and Oba's point charges (Phys. Rev. B 89, 195205) in the crystal's calculated static permittivity. Bader charges are from critic2, with the smooth valence density summed in the whole density's basins, so they can differ from all-electron ones. The warm-ups start from neutral atoms' density, which in a charged cell draws a harmless warning from VASP's mixer (BRMIX).", "definitions": "A positive shift is to a higher binding energy. It's that between two peaks of one sample, with one Fermi level, in the limit of few defects. A defect that moves the Fermi level also moves all the peaks together, which isn't counted. A charged defect's own potential is counted, with no screening by free carriers or by a nearby defect of the other sign. The initial-state part is from the Kohn–Sham core level in the ground state, and the screening part is the rest, which is negative where the electrons screen the hole better than at the reference. The final state is the one that an SCF with a closed shell reached, and there are no satellites, widths or intensities. Few atoms lie beside a dilute defect, so a shift doesn't show that its peak could be seen. A small v is a vacancy.", "lab_check": "This method missed its lab check, whose mark was a mean miss of 25%. On 36 shifts of a host's atom with one or two known bonds changed, r²SCAN's mean miss was 0.63 eV, or 56% of the measured shifts' mean size (59% in HSE06 and 52% in PBEsol). Of the 34 that were measured at 0.3 eV or more, it gave 33 the right sign and 1 almost no shift, but it gave the smaller shift of Si–H in silicon the wrong sign. All are lines of O, C, Si, Ge or As, so no metal's line was checked, and none was measured at a lone defect in a bulk crystal. They are of the same bond at a surface, at an interface or in a film, where its strain, screening and charge differ. Our shift was too large in 13 of the 14 where our defect was charged (mostly O–H), and too small in 15 of the 22 where it was neutral. On 6 shifts between two forms of a guest, mostly in heavily doped or implanted samples, r²SCAN's mean miss was 2.55 eV (89%), with every sign right. Most of that miss is from two shifts in SiO₂ between forms of opposite charge, which it made about 2.5 times too large.", "known_error": "In our tests in r²SCAN, a cell about twice as large moved 35 shifts at 16 charged defects by a mean 0.02 eV (1.5% of their mean size) and at most 0.08, and 12 shifts at 6 neutral ones by a mean 0.04 eV (6%) and at most 0.15, at a deep defect in silicon. A cutoff of 600 eV with harder PAW files for the light elements moved 20 shifts by a mean 0.01 eV (0.7%). Like atoms' core levels in the perfect cells differ by up to 0.04 eV, and mostly by under 0.01, so a shift of under 0.1 eV means little. Searching 47 defects again, with three times the random moves, found a state that was over 0.1 eV lower at 5 of their 154 stable charges (3%), all in oxides.", "notes": ["With one k-point, atoms that should be alike beside a deep defect in silicon can differ in their places and shifts, and the most shifted of them is the one given. This host's narrow gap probably gives it the same error.", "This PAW file for As freezes the shallow 3d shell that holds the hole, which can put its shifts off, above all beside O or F. "], "lines": [{"line": "F 1s", "atom": "F1", "which": "the defect's own F", "neighbours_in_r²SCAN": "2 Ga at 2.06 to 2.07 Å", "Bader_charge_in_r²SCAN_e": -0.76, "against": "the line of F_As(0) in the same crystal", "shift_eV": {"r²SCAN": 0.63, "HSE06": 0.67, "PBEsol": 0.56}, "agreement_between_methods": "The three methods agree on the sign. They span 0.11 eV, or 18% of their mean size.", "parts_in_r²SCAN_eV": {"initial_state": 0.58, "screening": 0.05}, "alignment_and_images_included_in_r²SCAN_eV": 0.33, "reference_sites_in_r²SCAN": [{"neighbours": "2 Ga at 2.02 to 2.04 Å", "Bader_charge_e": -0.77}]}, {"line": "Ga 2p", "atom": "Ga2", "which": "the Ga whose bonds the defect changes most, or one of several such, which is on or near a site of its own, 2.1 Å from the nearest part of the defect", "neighbours_in_r²SCAN": "1 F at 2.06 Å and 3 As at 2.42 to 2.49 Å", "Bader_charge_in_r²SCAN_e": 0.87, "against": "the line of Ga in the perfect crystal", "shift_eV": {"r²SCAN": 0.99, "HSE06": 1.02, "PBEsol": 0.88}, "agreement_between_methods": "The three methods agree on the sign. They span 0.14 eV, or 15% of their mean size.", "parts_in_r²SCAN_eV": {"initial_state": 0.77, "screening": 0.22}, "alignment_and_images_included_in_r²SCAN_eV": 0.3, "reference_sites_in_r²SCAN": [{"neighbours": "4 As at 2.45 Å", "Bader_charge_e": 0.67}]}, {"line": "As 3d", "atom": "As18", "which": "of the As at and around the defect, the one with the largest initial-state shift, which is on or near a site of its own, 4.7 Å from the nearest part of the defect", "neighbours_in_r²SCAN": "4 Ga at 2.39 to 2.49 Å", "Bader_charge_in_r²SCAN_e": -0.65, "against": "the line of As in the perfect crystal", "shift_eV": {"r²SCAN": 0.57, "HSE06": 0.58, "PBEsol": 0.53}, "agreement_between_methods": "The three methods agree on the sign. They span 0.05 eV, or 9% of their mean size.", "parts_in_r²SCAN_eV": {"initial_state": 0.58, "screening": -0.01}, "alignment_and_images_included_in_r²SCAN_eV": 0.28, "reference_sites_in_r²SCAN": [{"neighbours": "4 Ga at 2.45 Å", "Bader_charge_e": -0.67}]}], "structure_in_r²SCAN": {"shape": "One F lies 0.80 Å from a 4-fold site of As, with 2 Ga at 2.06 to 2.07 Å.", "largest_force_eV_per_Å": 0.03, "triplet_above_the_closed_shell_at_this_structure_and_k_point_eV": 1.24, "references": {"F_As(0)": "One F lies between the sites, with 2 Ga at 2.02 to 2.04 Å. A 4-fold site of As is empty, 1.18 Å from the F. Of the host's other atoms, these have drawn together: Ga–Ga from 4.01 to 2.81 Å."}, "primitive_cell_Å": ["2.8340 -2.8341 0.0000", "-2.8340 0.0000 -2.8340", "2.8340 2.8341 0.0000"], "supercell_matrix": [[3, 6, 3], [3, 0, 3], [3, 0, -3]], "nearest_image_Å": 17}, "run_times": ["r²SCAN relaxation in VASP, with core levels and a triplet's single point, 2 runs (216 atoms): 977 to 1,112 s each on 16 vCPUs (AMD EPYC, Intel Xeon).", "r²SCAN relaxation of the perfect cell in VASP, with core levels (216 atoms): 655 s on 16 vCPUs (AMD EPYC).", "r²SCAN single point in VASP, and its Bader charges in critic2, 3 runs (216 atoms): 976 to 1,284 s each on 16 vCPUs (AMD EPYC).", "r²SCAN single points without a core hole and with each, in VASP, from a semilocal warm-up, 5 runs (216 atoms): 692 to 3,562 s each on 16 vCPUs (AMD EPYC, Intel Xeon).", "HSE06 single point without a core hole, in VASP, from a semilocal warm-up, 5 runs (216 atoms): 1,531 to 3,653 s each on 16 vCPUs (AMD EPYC, Intel Xeon).", "HSE06 single point with a core hole, in VASP, from a semilocal warm-up, 6 runs (216 atoms): 1,499 to 2,286 s each on 16 vCPUs (AMD EPYC, Intel Xeon).", "PBEsol single points without a core hole and with each, in VASP, from a semilocal warm-up, 5 runs (216 atoms): 379 to 693 s each on 16 vCPUs (AMD EPYC).", "PBEsol single point without a core hole, in VASP, from a semilocal warm-up (216 atoms): 140 s on 16 vCPUs (Intel Xeon)."]}